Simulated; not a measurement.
{"formula": "Na2Au3TlAs2", "space_group": "R-3m", "property": "relaxed structure and formation energy", "method": {"name": "r²SCAN", "program": "our DFT code", "known_error": "On compounds other than oxides and halides in our tests, it missed measured formation enthalpies by 0.06 eV per atom and volumes by 1.6% on average. Its competing phases and elements may have used any of our builds. Put on one zero, their energies agreed within 0.13 meV per atom in nine of ten, but about one magnetic run in fifty ended in another state."}, "notes": ["A learned potential took the relaxation's first steps, and DFT finished it. No distortion of lower symmetry was looked for, except any that an order of spins or orbitals brings, so the crystal may be unstable against one.", "The values with spin–orbit coupling rest on a further run, with no atom moved. All the others leave it out. In our tests on six compounds, our DFT code and VASP differed by 0.01 eV per atom on average in the coupling's effect on the formation energy.", "The hull is built from a list of measured and predicted phases of these elements, in the same method. Most of those were relaxed by a learned potential and then loosely by DFT, which in a few left the potential's cell as it was.", "In our tests the cohesive energies of 22 transition metals missed by 0.4 eV per atom on average, and a compound carries its elements' errors in proportion.", "Without spin–orbit coupling, which lowers free atoms of Tl, Pb, Bi and Po, the cohesive energy is too high.", "Our list of phases has no other structure of this formula, so none was compared."], "caution": "Some of these results are doubtful; see the notes after them.", "values": {"formation_energy_eV_per_atom": -0.344, "energy_above_hull_meV_per_atom": 7, "cohesive_energy_eV_per_atom": 2.87, "band_gap_eV": 0.0, "states_at_fermi_level_per_eV_per_atom": 0.03, "unenhanced_sommerfeld_coefficient_mJ_per_K2_per_mol_of_atoms": 0.07, "density_g_per_cm3": 8.71, "volume_Å3_per_atom": 23.61, "magnetic_order": "none", "formation_energy_with_spin_orbit_eV_per_atom": -0.329, "band_gap_with_spin_orbit_eV": 0.0, "states_at_fermi_level_with_spin_orbit_per_eV_per_atom": 0.03, "dimensions_of_bonding": 3, "is_polar": false, "nearest_neighbours_Å": {"Au–As": 2.53, "Na–As": 2.96, "Tl–As": 3.6}, "neighbours": {"Na": "4 As (1 at 2.96 and 3 at 3.34 Å), 6 Au at 3.34 Å, 1 Na at 3.36 Å and 3 Tl at 3.69 Å", "Au": "2 As at 2.53 Å (180° apart), 4 Au at 2.89 Å, 4 Na at 3.34 Å and 2 Tl at 3.67 Å", "Tl": "6 As at 3.60 Å, 6 Au at 3.67 Å and 6 Na at 3.69 Å", "As": "3 Au at 2.53 Å, 4 Na (1 at 2.96 and 3 at 3.34 Å) and 3 Tl at 3.60 Å"}, "lowest_mixture_of_other_formulas": [{"formula": "NaAu2As", "space_group": "P4/nmm", "share_of_atoms": 0.455, "formation_energy_eV_per_atom": -0.366, "structure_is_by_analogy": true}, {"formula": "Na2AuAs", "space_group": "Cmcm", "share_of_atoms": 0.273, "formation_energy_eV_per_atom": -0.589, "structure_is_from": "the Materials Project"}, {"formula": "AuTl2", "space_group": "Fm-3m", "share_of_atoms": 0.136, "formation_energy_eV_per_atom": -0.057, "structure_is_by_analogy": true}, {"formula": "AuTlAs2", "space_group": "C2/m", "share_of_atoms": 0.136, "formation_energy_eV_per_atom": -0.119, "structure_is_from": "OQMD"}], "energy_above_that_mixture_meV_per_atom": 7}, "structure": {"cell": {"a": 5.774, "c": 19.623}, "sites": [["Na", "6c", 0, 0, 0.4145], ["Au", "9d", 0.5, 0, 0.5], ["Tl", "3a", 0, 0, 0], ["As", "6c", 0, 0, 0.2636]], "relaxed_in": "r²SCAN", "before_relaxation": {"source": "a calculated one, made by putting other elements into a structure from the Materials Project or the Crystallography Open Database and relaxing it with the learned potential PET-OMat", "space_group": "R-3m", "cell": {"a": 5.803, "c": 19.968}, "sites": [["Na", "6c", 0, 0, 0.415], ["Au", "9d", 0.5, 0, 0.5], ["Tl", "3a", 0, 0, 0], ["As", "6c", 0, 0, 0.2639]]}}, "notes_on_the_results": {"notes": ["The states at the Fermi level are averaged over about 0.1 eV. Its bands overlap so little that this average may be what gives it most of them, so they and the Sommerfeld coefficient are only rough.", "Through its 4 As, Na shares faces with 3 Tl, edges with 3 Na, and corners with 6 Na (Na–As–Na 120°) and 3 Tl. Through its 6 As, Tl shares faces with 6 Na, edges with 6 Tl, and corners with 6 Na. That count leaves out Au.", "The formation energy is relative to bcc Na, fcc Au, hcp Tl and black As (not its usual form).", "The relaxed crystal is itself among the listed phases, one from our own calculations.", "No lower state came from starting with parallel spins.", "It has no gap, as the valence and conduction bands overlap, by at least 0.12 eV.", "With spin–orbit coupling it has no gap, as the valence and conduction bands overlap by at least 0.06 eV. Without it there is none, as they overlap by at least 0.12 eV. The two overlaps come from different k-points, so a change in them needn't all be the coupling's.", "Its bands, in r²SCAN, touch or overlap only slightly, and that functional can close a real gap."]}, "run_times": {"relaxation_and_ground_state": ["Our DFT code, r²SCAN single point, 4 runs (8 atoms): from 9 s (4×4×4 k-mesh, spin-polarised) to 16 s (196 k-points, spin-polarised, light settings) on 4 vCPUs (Intel Xeon), summing to 49 s.", "Our DFT code, r²SCAN relaxation, 2 runs (8 atoms): 11 s (245 k-points, 6 steps) and 20 s (675 k-points, 5 steps) on 16 vCPUs (Intel Xeon).", "Our DFT code, r²SCAN single point with band energies, 2 runs (8 atoms, 245 k-points): 11 s (bands at 154 k-points) and 23 s (bands at 524 k-points) on 16 vCPUs (Intel Xeon).", "Our DFT code, r²SCAN single point with band energies, 2 runs (8 atoms, 245 k-points): 13 s (bands at 28 k-points) and 13 s (bands at 7 k-points) on 4 vCPUs (Intel Xeon).", "Our DFT code, r²SCAN single point with density of states (8 atoms, 108 k-points, 864-point k-mesh for the density of states): 11 s on 4 vCPUs (Intel Xeon).", "Our DFT code, r²SCAN+SOC single point with density of states (8 atoms, 108 k-points, 864-point k-mesh for the density of states): 19 s on 16 vCPUs (Intel Xeon).", "Our DFT code, r²SCAN+SOC single point with band energies (8 atoms, 108 k-points, bands at 10 k-points): 15 s on 16 vCPUs (Intel Xeon).", "Together these used 32 vCPU-minutes."]}}